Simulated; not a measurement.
{"formula": "Ca6Rh2Pd", "space_group": "Immm", "property": "Bader charges", "method": {"name": "r²SCAN, with Bader's analysis of the density", "program": "our DFT code", "known_error": "In our tests on over 100 crystals, our DFT code's and VASP's mean charges of an element differed by 0.01 e in the median, and by about 0.3 e at most, in perchlorates, where our DFT code's match a calculation with all the electrons."}, "notes": ["Sites are numbered by element in the order of the structure's list, and are given only where an element's atoms differ by 0.05 e or more.", "A Bader charge is not an oxidation state: in a salt it's usually smaller, and in an alloy it also counts how the atoms share the space.", "Our own script averages the atoms' charges, and gives any maximum of the density on a bond between two like atoms of a non-metal or metalloid to those atoms.", "Electrons between the atoms, as in an electride, count as an atom's unless the density has a maximum there."], "caution": "The crystal's structure or ground state is in some doubt; see the notes after the results.", "values": {"mean_charges_e": {"Ca": 1.16, "Rh": -2.39, "Pd": -2.18}, "charges_of_unlike_sites_e": {"Ca1": 1.11, "Ca2": 1.15, "Ca3": 1.23, "Rh1": -2.32, "Rh2": -2.47, "Pd1": -2.59, "Pd2": -1.76}, "mean_basin_volumes_Å3": {"Ca": 17.9, "Rh": 42.4, "Pd": 48.8}}, "structure": {"cell": {"a": 9.515, "b": 9.589, "c": 10.567}, "sites": [["Ca", "8l", 0, 0.3087, 0.2455], ["Ca", "8m", 0.1773, 0, 0.1592], ["Ca", "8n", 0.2804, 0.3251, 0], ["Rh", "4g", 0, 0.1882, 0], ["Rh", "4i", 0, 0, 0.3758], ["Pd", "2b", 0, 0.5, 0.5], ["Pd", "2d", 0.5, 0, 0.5]], "relaxed_in": "r²SCAN", "starting_structure": "a calculated one from the Alexandria database"}, "ground_state": {"method": "r²SCAN", "program": "our DFT code", "energy_above_hull_meV_per_atom": 50, "magnetic_order": "ferromagnetic"}, "notes_on_the_results": {"notes": ["The remaining notes are on the crystal's structure and ground state.", "DFT often gives a metal weak moments that the real one lacks, so this one's may not be real."]}, "run_times": {"this_property": ["Our DFT code, r²SCAN single point with Bader charges, 2 runs (18 atoms, 192 k-points, spin-polarised): 71 s to 2.0 min each on 16 vCPUs."]}}